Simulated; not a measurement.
{"material": "amorphous Hf₅₀Lu₃₀La₁₂Si₈ oxide", "family": "amorphous high-κ oxides", "design": {"base": "Hf", "second": "Lu", "second_percent": 30, "third": "Si", "third_percent": 8, "fourth": "La", "fourth_percent": 12, "nitrogen": 0}, "nominal_atomic_percent": {"Hf": 17.92, "La": 4.3, "Lu": 10.75, "O": 64.16, "Si": 2.87}, "method": "One cell of this glass, which learned potentials quenched from the melt and DFT then relaxed. One cell's values scatter about the glass's. Springs kept the hot anions from pairing. So fast a quench leaves more disorder than a real glass has, and the composition may really crystallise or unmix. VASP then calculated the cells in r²SCAN+rVV10 at one k-point, without spin. A learned potential proposes how the ions follow a strain or a field, and directions in which it slides are pinned. That can leave one cell's modulus a fifth too high. The moduli are Voigt's averages, an upper bound. Neighbours are counted within 1.32 times the cation's usual distance to its three nearest anions, and their means are over the cations. The mean bond length averages each kind of bond's median. The formation energy is from the elements' crystals and molecules, with no correction. The electrons' responses are plain r²SCAN's. The spectrum is of independent electrons on a finer mesh, with the empty bands raised by HSE06's shift. Tauc's line is fitted where α is 30,000 to 200,000 per cm, and no gap is given where it ends well below the cells' lowest transitions. The index is at 633 nm, from ε∞ in a finite field, with that spectrum's dispersion.", "check_against_measurements": {"summary": "Against measurements on dense films and bulk glasses of oxides and oxynitrides, this method's mean error, and its root-mean-square error in a change, were: density 1% low and 5% (45 cases); Young's modulus 18% low and 21% (29 cases); index 1% high and 3% (34 cases); dielectric constant κ 3% low and 37% (76 cases); Tauc gap 13% low and 23% (31 cases, and 1 with no value). Over amorphous materials of all sorts, they were 1% high and 2% for 50 bond lengths, and 1% high and 13% for 53 coordination numbers. No formation energy or thermal conductivity was compared.", "properties": {"density": {"bar": "met", "least_change_taken_as_resolved": "12%"}, "Young's modulus": {"bar": "missed, with an error in a change of 21% (23% among films), against a bar of 11% and 64% for predicting no change", "least_change_taken_as_resolved": "26%"}, "refractive index": {"bar": "missed, with an error in a change of 4.1% among films, against a bar of 3.5% and 19% for predicting no change", "least_change_taken_as_resolved": "7%"}, "dielectric constant κ": {"bar": "missed, with an error in a change of 37% (45% among films), against a bar of 15% and 90% for predicting no change", "least_change_taken_as_resolved": "57%"}, "Tauc gap": {"bar": "missed, with an error in a change of 23%, against a bar of 9% and 39% for predicting no change", "least_change_taken_as_resolved": "26%"}, "mean bond length": {"bar": "missed, with an error in a change of 2.7% among films, against a bar of 2% and 22% for predicting no change", "least_change_taken_as_resolved": "4%"}, "mean coordination number": {"bar": "missed, with an error in a change of 13% (15% among films), against a bar of 10% and 69% for predicting no change", "least_change_taken_as_resolved": "17%"}}}, "atoms_in_the_cell": {"Hf": 18, "La": 4, "Lu": 10, "O": 63, "Si": 3}, "density_g_per_cm3": 8.529, "youngs_modulus_gpa": 142.932, "mean_coordination": 6.257, "mean_bond_length_angstrom": 2.171, "formation_energy_ev_per_atom": -3.721, "bulk_modulus_gpa": 128.474, "shear_modulus_gpa": 54.364, "failures": [], "structure_from_the_learned_potential": {"cubic_cell_side_angstrom": 10.901, "positions_angstrom": {"Hf": [[8.85, 2.599, 9.97], [5.113, 6.758, 6.563], [5.464, 10.091, 6.204], [10.822, 1.517, 7.178], [2.896, 1.805, 4.497], [1.476, 4.143, 9.689], [0.521, 2.444, 1.36], [3.231, 8.732, 8.723], [1.722, 9.47, 6.068], [10.787, 6.989, 4.689], [8.939, 9.124, 6.492], [8.679, 0.781, 2.298], [5.978, 0.23, 9.341], [10.733, 7.084, 8.58], [3.494, 9.708, 0.717], [6.564, 8.509, 1.105], [5.633, 0.478, 3.151], [10.275, 3.1, 4.261]], "La": [[8.494, 5.026, 6.779], [5.522, 3.471, 8.021], [9.887, 10.039, 10.385], [8.956, 5.55, 2.004]], "Lu": [[7.367, 7.404, 9.117], [1.369, 7.174, 1.149], [7.755, 1.645, 5.968], [2.83, 1.202, 8.586], [0.461, 9.978, 3.274], [4.203, 5.926, 10.424], [3.781, 2.364, 0.923], [5.461, 4.267, 4.448], [2.278, 4.13, 6.623], [3.741, 8.364, 3.822]], "O": [[10.701, 3.941, 2.422], [8.489, 8.057, 4.759], [6.888, 4.429, 2.794], [2.55, 10.349, 9.94], [9.449, 8.811, 8.366], [2.259, 2.218, 2.474], [6.167, 6.837, 10.859], [0.107, 7.821, 10.433], [6.722, 6.107, 5.131], [6.73, 1.921, 1.854], [5.186, 3.966, 0.804], [1.078, 2.646, 5.3], [4.322, 4.952, 6.588], [3.727, 8.624, 6.305], [9.726, 10.014, 1.945], [6.325, 0.759, 7.392], [1.978, 2.296, 10.701], [7.883, 3.282, 8.407], [6.772, 0.089, 4.876], [3.503, 4.235, 9.119], [2.131, 5.368, 0.203], [4.836, 2.236, 3.74], [10.678, 9.164, 5.343], [9.031, 6.119, 8.981], [9.311, 0.192, 6.518], [1.788, 0.077, 4.674], [1.497, 8.331, 7.821], [10.606, 7.137, 2.678], [3.177, 4.049, 4.303], [6.639, 3.447, 5.942], [10.119, 1.306, 8.976], [4.13, 6.383, 4.618], [2.637, 6.328, 2.683], [1.953, 9.245, 1.919], [0.986, 5.427, 8.196], [10.596, 3.677, 10.597], [9.688, 1.473, 0.72], [8.019, 8.781, 10.68], [5.339, 9.562, 10.459], [7.2, 7.285, 2.675], [6.518, 5.877, 7.778], [4.401, 7.133, 8.482], [7.66, 0.888, 10.078], [4.278, 10.385, 7.984], [10.736, 1.297, 3.015], [1.378, 0.132, 7.335], [5.805, 8.391, 4.801], [9.599, 2.911, 6.243], [4.269, 0.437, 1.595], [3.108, 7.854, 10.645], [1.692, 8.203, 4.433], [1.336, 2.764, 8.059], [1.466, 5.69, 5.11], [6.855, 8.808, 7.2], [4.731, 8.668, 2.011], [4.263, 10.598, 4.484], [3.507, 2.204, 6.485], [9.983, 7.018, 6.588], [7.876, 3.84, 0.486], [7.089, 10.304, 2.175], [4.697, 1.658, 9.753], [8.555, 2.036, 3.939], [9.652, 5.143, 4.461]], "Si": [[2.76, 5.601, 4.088], [7.069, 7.475, 4.286], [6.619, 3.521, 1.474]]}}, "structure_relaxed_by_dft": {"cubic_cell_side_angstrom": 10.877, "positions_angstrom": {"Hf": [[8.862, 2.591, 9.917], [5.082, 6.756, 6.546], [5.434, 10.108, 6.201], [10.843, 1.506, 7.131], [2.912, 1.763, 4.507], [1.477, 4.125, 9.665], [0.538, 2.433, 1.357], [3.219, 8.721, 8.718], [1.665, 9.418, 6.082], [10.726, 6.964, 4.67], [8.898, 9.107, 6.476], [8.666, 0.793, 2.273], [5.994, 0.209, 9.34], [10.703, 7.055, 8.56], [3.494, 9.67, 0.73], [6.55, 8.51, 1.103], [5.645, 0.505, 3.155], [10.273, 3.098, 4.251]], "La": [[8.458, 5.023, 6.742], [5.505, 3.426, 7.97], [9.887, 10.033, 10.338], [8.939, 5.552, 1.99]], "Lu": [[7.349, 7.413, 9.076], [1.386, 7.144, 1.139], [7.77, 1.66, 5.987], [2.827, 1.204, 8.637], [0.435, 9.929, 3.265], [4.231, 5.883, 10.388], [3.812, 2.362, 0.971], [5.43, 4.288, 4.422], [2.285, 4.12, 6.626], [3.668, 8.407, 3.812]], "O": [[10.69, 3.936, 2.41], [8.454, 8.038, 4.753], [6.883, 4.441, 2.769], [2.501, 10.311, 9.952], [9.413, 8.781, 8.35], [2.246, 2.2, 2.496], [6.193, 6.827, 10.842], [0.082, 7.775, 10.419], [6.673, 6.119, 5.109], [6.729, 1.928, 1.827], [5.207, 3.991, 0.76], [1.084, 2.574, 5.304], [4.319, 4.942, 6.559], [3.692, 8.657, 6.311], [9.71, 9.994, 1.882], [6.317, 0.776, 7.394], [2.005, 2.275, 10.681], [7.876, 3.228, 8.336], [6.764, 0.108, 4.879], [3.494, 4.198, 9.053], [2.167, 5.332, 0.201], [4.814, 2.275, 3.642], [10.617, 9.165, 5.301], [9.001, 6.083, 8.954], [9.32, 0.191, 6.517], [1.798, 0.021, 4.668], [1.475, 8.289, 7.835], [10.568, 7.157, 2.66], [3.154, 4.03, 4.329], [6.63, 3.451, 5.894], [10.13, 1.304, 8.94], [4.058, 6.411, 4.627], [2.596, 6.259, 2.675], [2.0, 9.175, 1.991], [0.969, 5.399, 8.165], [10.59, 3.671, 10.572], [9.688, 1.48, 0.703], [7.942, 8.87, 10.6], [5.298, 9.54, 10.458], [7.192, 7.284, 2.66], [6.489, 5.865, 7.753], [4.395, 7.127, 8.469], [7.67, 0.903, 10.069], [4.304, 10.358, 8.027], [10.713, 1.277, 3.002], [1.408, 0.107, 7.346], [5.761, 8.415, 4.771], [9.616, 2.929, 6.232], [4.256, 0.412, 1.629], [3.108, 7.821, 10.629], [1.649, 8.104, 4.484], [1.336, 2.747, 8.053], [1.401, 5.623, 5.106], [6.823, 8.806, 7.173], [4.727, 8.617, 2.01], [4.249, 10.653, 4.49], [3.536, 2.169, 6.48], [9.943, 7.031, 6.573], [7.896, 3.834, 0.463], [7.079, 10.289, 2.172], [4.728, 1.645, 9.778], [8.555, 2.049, 3.921], [9.61, 5.135, 4.434]], "Si": [[2.714, 5.579, 4.1], [7.025, 7.487, 4.265], [6.632, 3.533, 1.445]]}}, "run_times": ["melt and quench on the learned potential PET-MAD-S 1.6 (with VASP's single points, to correct its pressure), 6 runs (98 to 103 atoms): 8,924 to 11,281 s each on 4 vCPUs (AMD EPYC).", "r²SCAN+rVV10 relaxation in VASP, 6 runs (98 to 103 atoms): 1,290 to 4,189 s each on 16 vCPUs (AMD EPYC).", "r²SCAN response to a field in VASP, 4 runs (98 to 103 atoms): 3,430 to 5,725 s each on 16 vCPUs (AMD EPYC).", "r²SCAN+rVV10 force constants in VASP, 4 runs (98 to 103 atoms): 1,913 to 2,663 s each on 16 vCPUs (AMD EPYC).", "r²SCAN+rVV10 elastic constants in VASP, 6 runs (98 to 103 atoms): 1,036 to 13,062 s each on 16 vCPUs (AMD EPYC, Intel Xeon).", "HSE06 levels in VASP, 4 runs (98 to 103 atoms): 475 to 614 s each on 16 vCPUs (AMD EPYC).", "r²SCAN optical spectrum in VASP, 4 runs (98 to 103 atoms): 771 to 1,232 s each on 16 vCPUs (AMD EPYC, Intel Xeon)."]}